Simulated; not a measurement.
{"formula": "Y2ScRh3", "space_group": "Cmmm", "property": "Bader charges", "method": {"name": "r²SCAN, with Bader's analysis of the density", "program": "our DFT code", "known_error": "In our tests on over 100 crystals, our DFT code's and VASP's mean charges of an element differed by 0.01 e in the median, and by about 0.3 e at most, in perchlorates, where our DFT code's match a calculation with all the electrons."}, "notes": ["Sites are numbered by element in the order of the structure's list, and are given only where an element's atoms differ by 0.05 e or more.", "A Bader charge is not an oxidation state: in a salt it's usually smaller, and in an alloy it also counts how the atoms share the space.", "Our own script averages the atoms' charges, and gives any maximum of the density on a bond between two like atoms of a non-metal or metalloid to those atoms.", "Electrons between the atoms, as in an electride, count as an atom's unless the density has a maximum there."], "structure": {"cell": {"a": 4.745, "b": 14.201, "c": 3.35}, "sites": [["Y", "4i", 0, 0.3354, 0], ["Sc", "2a", 0, 0, 0], ["Rh", "2c", 0.5, 0, 0.5], ["Rh", "4j", 0, 0.1589, 0.5]], "relaxed_in": "r²SCAN", "starting_structure": "a calculated one from the Alexandria database"}, "values": {"mean_charges_e": {"Y": 1.6, "Sc": 1.59, "Rh": -1.59}, "charges_of_unlike_sites_e": {"Rh1": -1.55, "Rh2": -1.62}, "mean_basin_volumes_Å3": {"Y": 14.2, "Sc": 10.7, "Rh": 24.6}}, "ground_state": {"method": "r²SCAN", "program": "our DFT code", "energy_above_hull_meV_per_atom": 30, "magnetic_order": "none"}, "run_times": {"this_property": ["Our DFT code, r²SCAN single point with Bader charges (6 atoms, 768 k-points): 25 s on 4 vCPUs (Intel Xeon)."]}}